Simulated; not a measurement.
{"formula": "Ba2CaCu3O6", "space_group": "P4/mmm", "property": "relaxed structure and formation energy", "method": {"name": "r²SCAN+U (U = 3 eV on Cu)", "program": "dft", "known_error": "On oxides, oxysalts and halides of mono- and divalent Cu in our tests, each left out of the fit of its elements' energies, it missed measured formation enthalpies by 0.02 eV per atom on average. Its competing phases and elements may have used any of our builds. Put on one zero, their energies agreed within 0.13 meV per atom in nine of ten, but about one magnetic run in fifty ended in another state."}, "notes": ["A learned potential took the relaxation's first steps, and DFT finished it. No distortion of lower symmetry was looked for, except any that an order of spins or orbitals brings, so the crystal may be unstable against one.", "The hull is built from a list of measured and predicted phases of these elements, in the same method. Most of those were relaxed by a learned potential and then loosely by DFT, which in a few left the potential's cell as it was.", "The energies of the metals with a U, and of O₂, F₂ and Cl₂, each have a shift that is fitted to measured formation enthalpies.", "The states at the Fermi level are averaged over about 0.1 eV.", "A label such as Cu1 counts that element's sites, in the structure's order.", "The formation energy is relative to bcc Ba, fcc Ca, Cu's fitted energy and O₂'s fitted energy.", "Our list of phases has no other structure of this formula, so none was compared.", "r²SCAN+U can choose the wrong magnetic order, or give one to a crystal that really has none."], "caution": "Some of these results are doubtful; see the notes after them.", "values": {"formation_energy_eV_per_atom": -1.916, "energy_above_hull_meV_per_atom": 48, "band_gap_eV": 0.0, "states_at_fermi_level_per_eV_per_atom": 0.39, "unenhanced_sommerfeld_coefficient_mJ_per_K2_per_mol_of_atoms": 0.92, "density_g_per_cm3": 5.6, "volume_Å3_per_atom": 14.85, "magnetic_order": "antiferromagnetic", "kind_of_order_is_decided_in_this_method": false, "net_moment_μB_per_formula_unit": 0.0, "dimensions_of_bonding": 3, "is_polar": false, "nearest_neighbours_Å": {"Cu–O": 1.77, "Ca–O": 2.47, "Ba–O": 2.79}, "neighbours": {"Ba": "8 O (4 at 2.79 and 4 at 2.81 Å)", "Ca": "8 O at 2.47 Å [CaO₈ cube]", "Cu1": "2 O at 1.77 Å (180° apart)", "Cu2": "5 O (4 at 1.92 and 1 at 2.71 Å) [CuO₄ square]", "O1": "2 Cu at 1.77 and 2.71 Å and 4 Ba at 2.81 Å", "O2": "2 Cu at 1.92 Å (179° apart), 2 Ca at 2.47 Å and 2 Ba at 2.79 Å"}, "shortest_distances_of_other_pairs_Å": {"Ca–Cu": 3.13, "Cu–Cu": 3.14, "Ba–Cu": 3.37, "Ba–Ca": 3.57, "Ba–Ba": 3.84, "Ca–Ca": 3.84}, "lowest_mixture_of_other_formulas": [{"formula": "BaCuO2", "space_group": "Cmcm", "share_of_atoms": 0.667, "formation_energy_eV_per_atom": -1.914, "structure_is_from": "the Materials Project"}, {"formula": "Ca2CuO3", "space_group": "Immm", "share_of_atoms": 0.2, "formation_energy_eV_per_atom": -2.476, "structure_is_from": "the Materials Project"}, {"formula": "CaCu3O4", "space_group": "Pm-3n", "share_of_atoms": 0.133, "formation_energy_eV_per_atom": -1.446, "structure_is_from": "the Materials Project"}], "energy_above_that_mixture_meV_per_atom": 48}, "structure": {"cell": {"a": 3.838, "c": 12.098}, "sites": [["Ba", "2g", 0, 0, 0.2951], ["Ca", "1a", 0, 0, 0], ["Cu", "1d", 0.5, 0.5, 0.5], ["Cu", "2h", 0.5, 0.5, 0.1297], ["O", "2h", 0.5, 0.5, 0.3537], ["O", "4i", 0, 0.5, 0.1279]], "relaxed_in": "r²SCAN+U (U = 3 eV on Cu)", "before_relaxation": {"source": "a calculated one, made by putting other elements into a structure from the Materials Project or the Crystallography Open Database and relaxing it with the learned potential PET-OMat", "space_group": "P4/mmm", "cell": {"a": 3.859, "c": 12.355}, "sites": [["Ba", "2g", 0, 0, 0.2959], ["Ca", "1a", 0, 0, 0], ["Cu", "1d", 0.5, 0.5, 0.5], ["Cu", "2h", 0.5, 0.5, 0.126], ["O", "2h", 0.5, 0.5, 0.356], ["O", "4i", 0, 0.5, 0.1268]]}}, "notes_on_the_results": {"notes": ["Through its 8 O, Ba shares faces with 4 Ba, 1 Ca and 4 Cu, and corners with 4 Ba, 4 Ca and 4 Cu. Through its 8 O, Ca shares faces with 2 Ba, edges with 4 Ca and 8 Cu, and corners with 8 Ba. Through its 2 O, Cu1 shares corners with 8 Ba and 2 Cu (Cu–O–Cu 180°). Through its 5 O, Cu2 shares faces with 4 Ba, edges with 4 Ca, and corners with 5 Cu (Cu–O–Cu 179 to 180°).", "The magnetic order is undecided, since the lowest states are too close to rank with confidence.", "Occupations of the d shells' natural orbitals, out of 1 for each spin, with U = 3 eV on Cu: Cu1, majority 1.00 × 4, 0.87 and minority 1.00 × 2, 0.92 × 2, 0.87; Cu2, majority 1.00 × 3, 0.98, 0.91 and minority 1.00 × 3, 0.97, 0.50.", "The electrons with a U may settle in several states, and this is the lowest that a search found in this cell.", "Its Fermi level lies about 0.4 eV below a gap of about 0.6 eV, with 2 holes between them for every 24 atoms.", "The crystal comes out as a metal with its U, which suits insulators: a U favours moments, and an order of charges or orbitals that would open a gap can be missed."]}, "run_times": {"relaxation_and_ground_state": ["r²SCAN+U single point, 16 runs: from 15 s (12 atoms, 50 k-points, spin-polarised) to 49 s (24 atoms, 72 k-points, spin-polarised, light settings) on 4 vCPUs (AMD EPYC), summing to 7.7 min.", "r²SCAN+U single point, 8 runs (spin-polarised): from 14 s (24 atoms, 64 k-points, light settings) to 48 s (24 atoms, 256 k-points) on 16 vCPUs (AMD EPYC), summing to 3.0 min.", "r²SCAN+U search for the lowest filling of the orbitals, 2 runs (spin-polarised, light settings): 15 s (24 atoms, 9 k-points) and 1.7 min (12 atoms, 16 k-points) on 4 vCPUs (AMD EPYC).", "r²SCAN+U relaxation, 3 runs (spin-polarised): from 17 s (12 atoms, 196 k-points, 5 steps) to 42 s (24 atoms, 100 k-points, 6 steps) on 16 vCPUs (AMD EPYC), summing to 93 s.", "r²SCAN+U single point, 2 runs (24 atoms, 25 k-points, spin-polarised, light settings): 22 to 23 s each on 4 vCPUs (AMD EPYC).", "r²SCAN+U single point with band energies (24 atoms, 256 k-points, bands at 65 k-points, spin-polarised): 40 s on 16 vCPUs (AMD EPYC).", "Together these used 2.1 vCPU-hours."]}}